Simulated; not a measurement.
{"guest": "O", "face": "Ru(0001)", "about": "O on the face and between the atoms under it. That bears on whether it gathers at the face of a growing film of Ru, or is buried in it. The face was cut from the crystal with a = 2.71, c = 4.28 Å.", "coverage": "6 O atoms in the cell, or 10.5 on each nm². One goes under the face while the others stay on their sites.", "method": "Plane-wave PAW DFT in VASP 6.6.1, with its usual datasets at 450 eV. rev-vdW-DF2 made the structures, from the proposals of the learned potential PET-MAD. RPBE, BEEF-vdW and r²SCAN+rVV10 are single points on those, with all lengths scaled to each one's own lattice. The face is an ideal one, in a small cell with no other defect, and energies are electronic unless they say otherwise. The slab is Ru54, 10.6 Å thick with its lowest 18 atoms held, in a cell of 0.57 nm² by 24.2 Å. Its k-mesh is 3×3 for structures and 4×4 shifted for energies, which are extrapolated from a Gaussian smearing of 0.2 eV, and have a dipole correction. The slab's runs have no spin, and each state was tested for a magnet from one start in rev-vdW-DF2. Against rev-vdW-DF2's, lengths are +0.9% in RPBE, +0.8% in BEEF-vdW, -0.3% in r²SCAN+rVV10. A depth is measured from the surface that a ball of radius 4 Å traces as it rolls over the film's nuclei. An atom is on the face where that is negative, shallow down to 2.15 Å, and deep from there to 4.3 Å.", "search": "PET-MAD relaxed 64 layers on the lone atom's sites, and DFT 3 of them. The layer is the lowest whose atoms all stay apart and on the face. The atom that goes under is PET-MAD's most weakly bound, among those whose removal moves no other by over 0.9 Å, if there are any. PET-MAD relaxed 365 starts of that atom, on the face and under it, and found 52 minima that leave the other atoms on their sites. DFT relaxed the lowest few of each zone, and also started in up to three shallow holes where PET-MAD has no minimum. A zone's state is the lowest that ended there. Any structure in which whole planes of the film had slid was set aside, even if lower, since these values are for the unfaulted film. PET-MAD then tried 96 bands between near minima, and 48 pushes of the atom. A top is the highest saddle that DFT converged on the lowest route that was found between two states, and was followed down on both sides. A route may begin at any site on the face whose depth is less than −0.8 Å, since moves along the face are taken to be easier. A lower state or route may exist, and a hop this near the face needn't have the bulk's barrier. Last, as a test, each buried state with a film atom over 0.6 Å off its clean site was shaken at random, by about 0.08 Å an atom, and relaxed again. One such shake can miss an unstable state.", "known_errors": ["Our check against measurements, mostly quoted ones, had only lone atoms in pure metals, with no halogen and only two on a lattice site. It added the interstitials' zero-point energies. For the deepest H's energy against the enthalpy of solution in the bulk, in 14 cases (H), rev-vdW-DF2 was off by a mean 0.11 eV (24% of their mean size), and by 21% in the changes between them, which met our mark. The first figure is 42% in RPBE, 52% in BEEF-vdW and 23% in r²SCAN+rVV10. For the face's state against the deepest, beside the enthalpy of segregation, in 15 cases (C, S, Si and H), rev-vdW-DF2 was off by a mean 0.29 eV (23% of their mean size), and by 56% in the changes between them, which missed our mark. The first figure is 25% in RPBE, 25% in BEEF-vdW and 30% in r²SCAN+rVV10. Those on a lattice site were off by 0.70 eV (50%) and 0.75 eV (79%), against measurements that we had marked beforehand as weak.", "For the barriers against measured ones, most of which are of diffusion in the bulk and were set beside the inner hop's, in 15 cases (C, H, N and O), rev-vdW-DF2 was off by a mean 0.24 eV (18% of their mean size), and by 34% in the changes between them, which missed our mark. The first figure is 17% in RPBE, 19% in BEEF-vdW and 19% in r²SCAN+rVV10.", "In random samples, the differences between a case's states and tops moved by a mean 0.01 eV (1% of their mean size) and at most 0.10 eV, in 174 cases, with two more k-points each way in rev-vdW-DF2. Lone atoms' formation energies then moved by a mean 0.01 eV (1% of their mean size) and at most 0.14 eV, in 171 cases. The Bader charges' grid wasn't tested.", "Our DFT code, a second code with its own datasets, differed on the energies between states and tops by a mean 0.02 eV (1% of their mean size) and at most 0.14 eV, in 122 cases, and in r²SCAN+rVV10 by a mean 0.02 eV (1% of their mean size) and at most 0.15 eV, in 122 cases. It didn't repeat the formation energies.", "On lattice sites, a larger slab moved those differences in rev-vdW-DF2 by a mean 0.11 eV (13% of their mean size) and at most 0.53 eV, in 18 cases, and the formation energies by a mean 0.09 eV (5% of their mean size) and at most 0.59 eV, in 20 cases.", "Between the atoms, a larger slab moved those differences in rev-vdW-DF2 by a mean 0.08 eV (4% of their mean size) and at most 0.37 eV, in 9 cases, and the formation energies by a mean 0.05 eV (4% of their mean size) and at most 0.20 eV, in 9 cases.", "With three times the starts, on the same potential, 1 of 119 states and 1 of 15 tops were new or over 0.05 eV lower."], "states": {"on the face": {"mean_formation_energy_eV": {"from": "H2O less H2, in the gas", "rev-vdW-DF2": -0.21, "RPBE": 0.22, "BEEF-vdW": 0.01, "r²SCAN+rVV10": -0.21, "range": "0.43 eV, 265% of their mean size", "signs": "differ"}, "in_rev-vdW-DF2": {"depth_Å": -1.67, "height_over_the_clean_face's_outermost_atoms_Å": 1.48, "nearest_neighbours_Å": {"Ru": [2.04, 2.04, 2.04]}, "nearest_other_guest_Å": 3.12, "bader_charge_e": -0.75, "largest_move_of_a_film_atom_Å": 0.14, "strain_energy_of_the_film_without_its_guests_on_the_structures_mesh_eV": 0.59, "wavenumbers_cm-1": "317 327 567", "it_and_its_neighbours_Å": "O 0.00 0.00 1.48; Ru 0.00 -1.40 0.00; Ru -1.26 0.80 0.08; Ru 1.26 0.80 0.08; O 2.64 1.64 1.28; O 2.66 -3.04 1.32; O -2.66 -3.04 1.32; O -4.06 -0.72 1.30; O -2.64 1.64 1.28"}}, "shallow": {"energy_over_that_on_the_face_eV": {"rev-vdW-DF2": 2.48, "RPBE": 2.58, "BEEF-vdW": 2.44, "r²SCAN+rVV10": 2.42, "range": "0.16 eV, 6% of their mean size", "signs": "agree"}, "in_rev-vdW-DF2": {"depth_Å": 1.61, "height_over_the_clean_face's_outermost_atoms_Å": -1.13, "nearest_neighbours_Å": {"Ru": [1.91, 1.95, 1.96, 1.96]}, "nearest_other_guest_Å": 3.29, "bader_charge_e": -0.88, "largest_move_of_a_film_atom_Å": 0.78, "strain_energy_of_the_film_without_its_guests_on_the_structures_mesh_eV": 3.07, "wavenumbers_cm-1": "534 551 688", "it_and_its_neighbours_Å": "O 0.00 0.00 -1.13; Ru 0.00 0.03 0.78; Ru 0.00 -1.68 -2.12; Ru 1.46 0.86 -2.11; Ru -1.46 0.86 -2.11; O 2.63 -1.57 1.31; O -1.61 0.95 1.58; O 1.61 0.95 1.58; O 0.00 3.14 1.33; O -2.63 -1.57 1.31"}}, "deep": {"energy_over_that_on_the_face_eV": {"rev-vdW-DF2": 3.3, "RPBE": 3.35, "BEEF-vdW": 3.24, "r²SCAN+rVV10": 3.3, "range": "0.11 eV, 3% of their mean size", "signs": "agree"}, "in_rev-vdW-DF2": {"depth_Å": 3.45, "height_over_the_clean_face's_outermost_atoms_Å": -3.48, "nearest_neighbours_Å": {"Ru": [1.89, 1.92, 1.92, 1.92]}, "nearest_other_guest_Å": 5.57, "bader_charge_e": -0.92, "largest_move_of_a_film_atom_Å": 0.47, "strain_energy_of_the_film_without_its_guests_on_the_structures_mesh_eV": 2.68, "wavenumbers_cm-1": "598 601 727", "it_and_its_neighbours_Å": "O 0.00 0.00 -3.48; Ru 0.00 0.06 -1.59; Ru -1.51 -0.87 -4.29; Ru 1.51 -0.87 -4.29; Ru 0.00 1.74 -4.30; O 2.65 0.00 1.41; O -1.46 2.41 1.47; O 1.46 2.41 1.47; O 4.06 -2.34 1.39; O -2.65 0.00 1.41"}}}, "barriers": {"rates": "By transition-state theory for one atom, at kT/h over the highest in free energy of the top and the two states, with no tunnelling or count of equivalent paths. Only that atom vibrates, harmonically and as in rev-vdW-DF2, with modes under 50 cm⁻¹ raised to that. At a top it has the two modes across its own motion.", "°C": [200, 300, 400], "from the face to the shallow state": {"route": "PET-MAD's route has 2 saddles, of which DFT tried the highest 2. DFT tried the tops of 2 routes.", "inward": {"barrier_eV": {"rev-vdW-DF2": 3.88, "RPBE": 3.88, "BEEF-vdW": 3.63, "r²SCAN+rVV10": 3.89, "range": "0.26 eV, 7% of their mean size"}, "rev-vdW-DF2_zero_point_change_to_the_top_eV": -0.02, "rev-vdW-DF2_prefactor_at_300_°C_per_s": "6.2e+12", "log10_rate_constant_per_s": {"rev-vdW-DF2": [-28.4, -21.2, -16.1], "RPBE": [-28.3, -21.1, -16.1], "BEEF-vdW": [-25.7, -18.9, -14.2], "r²SCAN+rVV10": [-28.4, -21.2, -16.1], "range": [2.7, 2.3, 1.9]}}, "outward": {"barrier_eV": {"rev-vdW-DF2": 1.4, "RPBE": 1.29, "BEEF-vdW": 1.19, "r²SCAN+rVV10": 1.47, "range": "0.28 eV, 21% of their mean size"}, "rev-vdW-DF2_zero_point_change_to_the_top_eV": -0.05, "rev-vdW-DF2_prefactor_at_300_°C_per_s": "1.2e+13", "log10_rate_constant_per_s": {"rev-vdW-DF2": [-1.4, 1.2, 3.0], "RPBE": [-0.2, 2.2, 3.8], "BEEF-vdW": [0.9, 3.1, 4.6], "r²SCAN+rVV10": [-2.1, 0.6, 2.5], "range": [3.0, 2.5, 2.1]}}, "top_in_rev-vdW-DF2": {"depth_Å": 0.39, "height_over_the_clean_face's_outermost_atoms_Å": -0.14, "nearest_neighbours_Å": {"Ru": [1.94, 2.01, 2.11]}, "nearest_other_guest_Å": 2.62, "bader_charge_e": -0.91, "largest_move_of_a_film_atom_Å": 1.38, "strain_energy_of_the_film_without_its_guests_on_the_structures_mesh_eV": 3.61, "wavenumbers_cm-1": "354 576", "it_and_its_neighbours_Å": "O 0.00 0.00 -0.14; Ru -0.66 1.16 1.27; Ru 0.88 -1.80 0.05; Ru -0.39 -0.86 -2.03; O 2.21 -0.91 1.23; O -2.42 1.80 1.69; O 1.23 1.58 1.55; O -0.42 3.78 1.29; O -3.00 -0.92 1.25"}, "minima_on_its_two_sides_in_rev-vdW-DF2": {"outer": {"is": "on the face", "depth_Å": -1.54, "eV_against_the_top_on_the_structures_mesh": -3.73}, "inner": {"is": "shallow", "depth_Å": 1.62, "eV_against_the_top_on_the_structures_mesh": -1.36}}}, "from the shallow state to the deep state": {"route": "PET-MAD's route has 5 saddles, of which DFT tried the highest 4. DFT tried the tops of 2 routes.", "inward": {"barrier_eV": {"rev-vdW-DF2": 2.1, "RPBE": 2.0, "BEEF-vdW": 1.98, "r²SCAN+rVV10": 2.24, "range": "0.26 eV, 13% of their mean size"}, "rev-vdW-DF2_zero_point_change_to_the_top_eV": -0.03, "rev-vdW-DF2_prefactor_at_300_°C_per_s": "8.5e+12", "log10_rate_constant_per_s": {"rev-vdW-DF2": [-9.2, -5.3, -2.5], "RPBE": [-8.1, -4.4, -1.8], "BEEF-vdW": [-7.9, -4.2, -1.7], "r²SCAN+rVV10": [-10.6, -6.5, -3.6], "range": [2.7, 2.3, 1.9]}}, "outward": {"barrier_eV": {"rev-vdW-DF2": 1.28, "RPBE": 1.23, "BEEF-vdW": 1.18, "r²SCAN+rVV10": 1.36, "range": "0.18 eV, 14% of their mean size"}, "rev-vdW-DF2_zero_point_change_to_the_top_eV": -0.04, "rev-vdW-DF2_prefactor_at_300_°C_per_s": "9.5e+12", "log10_rate_constant_per_s": {"rev-vdW-DF2": [-0.3, 2.1, 3.8], "RPBE": [0.2, 2.5, 4.1], "BEEF-vdW": [0.8, 2.9, 4.5], "r²SCAN+rVV10": [-1.1, 1.4, 3.2], "range": [1.9, 1.5, 1.3]}}, "top_in_rev-vdW-DF2": {"depth_Å": 2.84, "height_over_the_clean_face's_outermost_atoms_Å": -2.88, "nearest_neighbours_Å": {"Ru": [1.88, 1.89, 1.89]}, "nearest_other_guest_Å": 4.57, "bader_charge_e": -0.94, "largest_move_of_a_film_atom_Å": 0.34, "strain_energy_of_the_film_without_its_guests_on_the_structures_mesh_eV": 2.8, "wavenumbers_cm-1": "606 684", "it_and_its_neighbours_Å": "O 0.00 0.00 -2.88; Ru 0.00 -0.95 -4.50; Ru 1.57 -0.01 -1.82; Ru -1.57 -0.01 -1.82; O 2.58 -2.45 1.40; O -1.41 -0.02 1.47; O 1.41 -0.02 1.47; O 0.00 2.29 1.43; O -2.59 -2.45 1.40"}, "minima_on_its_two_sides_in_rev-vdW-DF2": {"outer": {"is": "deep", "depth_Å": 2.73, "eV_against_the_top_on_the_structures_mesh": -1.27}, "inner": {"is": "deep", "depth_Å": 2.82, "eV_against_the_top_on_the_structures_mesh": -0.95}}}}, "run_times": ["rev-vdW-DF2 single points on a crystal at several volumes in VASP (2 atoms): 370 s on 16 vCPUs (AMD EPYC).", "RPBE single points on a crystal at several volumes in VASP (2 atoms): 45 s on 16 vCPUs (AMD EPYC).", "BEEF-vdW single points on a crystal at several volumes in VASP (2 atoms): 384 s on 16 vCPUs (AMD EPYC).", "r²SCAN+rVV10 single points on a crystal at several volumes in VASP (2 atoms): 132 s on 16 vCPUs (AMD EPYC).", "a search with the learned potential PET-MAD, 9 runs (54 to 60 atoms): 19 to 4,011 s each on 16 vCPUs (AMD EPYC, Intel Xeon).", "rev-vdW-DF2 relaxation of a slab in VASP, with the learned potential PET-MAD choosing the steps, 20 runs (54 to 60 atoms): 710 to 2,570 s each on 16 vCPUs (AMD EPYC, Intel Xeon).", "rev-vdW-DF2 single point on a slab in VASP, with Bader's charges by critic2, 10 runs (54 to 60 atoms): 581 to 1,752 s each on 16 vCPUs (AMD EPYC, Intel Xeon).", "RPBE, BEEF-vdW and r²SCAN+rVV10 single points on a slab in VASP, 6 runs (54 to 60 atoms): 2,565 to 7,523 s each on 16 vCPUs (AMD EPYC, Intel Xeon).", "rev-vdW-DF2 test for spin in VASP (54 atoms): 2,623 s on 16 vCPUs (AMD EPYC).", "rev-vdW-DF2 test for spin, force constants of a guest, and single point without it in VASP, 6 runs (60 atoms): 2,465 to 6,051 s each on 16 vCPUs (AMD EPYC).", "rev-vdW-DF2 search for a saddle in VASP, with the learned potential PET-MAD choosing the steps, 8 runs (60 atoms): 1,377 to 3,433 s each on 16 vCPUs (AMD EPYC, Intel Xeon).", "rev-vdW-DF2 band between two minima in VASP, with the learned potential PET-MAD choosing the steps, 2 runs (60 atoms): 10,771 to 26,729 s each on 32 vCPUs (AMD EPYC).", "rev-vdW-DF2 relaxations from a saddle's two sides in VASP, with the learned potential PET-MAD choosing the steps, 2 runs (60 atoms): 4,231 to 6,570 s each on 16 vCPUs (AMD EPYC, Intel Xeon).", "rev-vdW-DF2 relaxation of a molecule, and its single points in four functionals, in VASP, 2 runs (2 to 3 atoms): 132 to 209 s each on 16 vCPUs (AMD EPYC)."]}